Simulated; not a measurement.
{"formula": "LaAgO3", "space_group": "Pbcm", "property": "Bader charges", "method": {"name": "r²SCAN, with Bader's analysis of the density", "program": "our DFT code", "known_error": "In our tests on over 100 crystals, our DFT code's and VASP's mean charges of an element differed by 0.01 e in the median, and by about 0.3 e at most, in perchlorates, where our DFT code's match a calculation with all the electrons."}, "notes": ["Sites are numbered by element in the order of the structure's list, and are given only where an element's atoms differ by 0.05 e or more.", "A Bader charge is not an oxidation state: in a salt it's usually smaller, and in an alloy it also counts how the atoms share the space.", "Our own script averages the atoms' charges, and gives any maximum of the density on a bond between two like atoms of a non-metal or metalloid to those atoms.", "The remaining notes are on the crystal's structure and ground state.", "In our tests on oxides and fluorides of Cu or Ag that is beyond divalent, the gap in r²SCAN was typically 45 to 65% narrower than HSE06's, which may itself be too wide."], "caution": "The crystal's structure or ground state is in some doubt; see the notes after the results.", "values": {"mean_charges_e": {"Ag": 1.13, "La": 2.19, "O": -1.11}, "charges_of_unlike_sites_e": {"O1": -1.01, "O2": -1.16}, "mean_basin_volumes_Å3": {"Ag": 16.7, "La": 18.0, "O": 13.4}}, "structure": {"cell": {"a": 4.018, "b": 13.094, "c": 5.7}, "sites": [["Ag", "4d", 0.0773, 0.1721, 0.25], ["La", "4d", 0.2623, 0.9182, 0.25], ["O", "4c", 0.8305, 0.25, 0], ["O", "8e", 0.255, 0.0796, 0.0068]], "relaxed_in": "r²SCAN", "starting_structure": "a calculated one from the Open Quantum Materials Database"}, "ground_state": {"method": "r²SCAN", "program": "our DFT code", "energy_above_hull_meV_per_atom": 0, "magnetic_order": "none"}, "notes_on_the_results": {"notes": ["The remaining notes are on the crystal's structure and ground state.", "Learned potentials relaxed some other structures of this formula and put them higher, and DFT didn't calculate them, so one may still be lower."]}, "run_times": {"this_property": ["Our DFT code, r²SCAN single point with Bader charges (20 atoms, 140 k-points): 35 s on 4 vCPUs (AMD EPYC)."]}}